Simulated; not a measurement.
{"material": "Lu₃Si₅ on GaP(001)", "family": "semiconductors under one contact", "design": {"semiconductor": "GaP", "face": "(001)", "contact": "Lu3Si5"}, "name": "Lu₃Si₅ on GaP(001)", "semiconductor": "GaP", "semiconductor_face": "(001)", "contact": "Lu3Si5", "contact_structure": "AlB₂ type with ordered vacancies", "contact_space_group": "P-62m", "spin": "none, so any magnetic order is left out", "terminating_element": null, "segregated_element": null, "method": "Periodic cells of alternating semiconductor and contact, each with two interfaces and its own orientation of the contact, which takes the strain. The learned potential PET-MAD chose each cell's endings and arrangement. Our DFT code then relaxed all but the semiconductor's middle in r²SCAN (PAW, 480 eV). A barrier joins r²SCAN's Fermi level to the bulk's HSE06 band edges through the electrostatic potential in that middle, with spin–orbit coupling in the valence edge. It and the interface energy are means of the cell's two interfaces. The interface energy is against the bulk semiconductor and the strained contact, whose strain energy is the learned potential's, at the chemical potentials given, which are in the middle of any range that is left free, and against the pure element for any added atoms. That with no reservoir has each cell at the potentials that favour it least, of those that the two crystals allow. A relaxation has settled once its forces are under 0.12 eV/Å and the next step promises under 0.03 eV, or once they are under 0.35 eV/Å and two steps have gained under 0.03 eV.", "check_against_measurements": {"summary": "The calculated electron barriers were compared with 84 published values, for cleanly laid metals and a few silicides on 16 semiconductors, and their difference between two semiconductors under one contact was 0.42 eV off (root mean square), or 0.38 eV without two partly finished cases. Diamond, SiC, GaN and ZnO were then set aside, as their barriers had been 0.6 to 1.2 eV off in separate checks of changing the contact, and on the other eleven it was 0.30 eV off, against 0.58 eV for predicting none, with barriers that were 0.16 eV too low on average, and nearly 0.4 eV on ZnS, ZnTe and CdTe. The difference between two contacts on one III–V crystal was worse than predicting none, and so was that between two nitrides or other such compounds on Si or Ge. On Ge, counting a later comparison, six of the seven contacts that were calculated under 0.35 eV measure 0.49 to 0.60. The ordered alloys, InAs, GaSb, AlSb, AlP, BP, BAs, BeTe, CdSe, the polar faces of CdS, compound contacts on any of these but Si and Ge, hole barriers, interface energies and the effect of changing the face are unchecked.", "properties": {"electron barrier": {"bar": "missed, with an error in a change of 0.42 eV, against a bar of 0.40 and 1.50 for predicting no change, once two partly finished cases are counted", "least_change_taken_as_resolved": "0.45 eV"}}, "failed": {"a barrier's change between two contacts on one III–V crystal": "an error in a change of 0.22 eV, against a bar of 0.40 and 0.17 for predicting no change", "a barrier's change between two nitrides or other such compounds on Si or Ge": "an error in a change of 0.36 eV, against a bar of 0.40 and 0.26 for predicting no change"}}, "notes": ["the 4f electrons of Lu are held in the core, as for a trivalent atom", "every interface is clean and at 0 K; the search lets the outer 3 to 4 Å of each crystal mix, which for a reactive metal can take up most or all of the contact, as that may be only 11 Å thick", "the search is short and can miss the lowest arrangement, and the barriers have no image lowering or band bending", "the k-mesh is shifted to leave out the zone's centre, so states at a band's very edge aren't sampled; a negative barrier means that the Fermi level lies in the band, and its size is rough", "VASP supplied the band edges' small steps from the k-mesh to the true extrema, and the spin–orbit shift"], "caution": "Some of these results are doubtful; see the notes after them.", "electron_barrier_eV": 0.8, "hole_barrier_eV": 1.44, "hse06_band_gap_eV": 2.23, "interface_energy_J_per_m2": -0.06, "interface_energy_with_no_reservoir_J_per_m2": 0.76, "values_are": "means over the cells", "cells_without_a_result": 0, "barrier_standard_error_eV": 0.52, "barrier_standard_error_is": "from the difference between a cell's two interfaces", "chemical_potentials_against_the_elements_eV": {"Ga": -0.53, "P": -0.53, "Lu": -0.87, "Si": -0.52}, "cells": [{"contact_face": "(11-20)", "contact_strains_percent": [3.6, -5.1], "area_angstrom2": 89.1, "formula": "Ga48Lu30P54Si39", "electron_barrier_eV": 1.16, "hole_barrier_eV": 1.08, "interface_energy_J_per_m2": -0.13, "rough_electron_barriers_at_the_semiconductors_upper_and_lower_faces_from_the_field_in_its_middle_eV": [2.19, 0.12], "k_mesh": [4, 2, 1], "largest_force_eV_per_angstrom": 0.071, "relaxation_settled": true, "thickest_mixed_layer_angstrom": 0.0, "contact_atoms": 69, "contact_atoms_over_3.6_angstrom_from_the_semiconductors": 42, "structure_from_the_learned_potential": {"lattice_angstrom": [[0.0, 7.707, 0.0], [-11.561, 0.0, 0.0], [-3.91, 1.93, 38.131]], "species": ["Si", "Lu", "Lu", "Lu", "Lu", "Si", "Si", "Si", "Si", "Si", "Si", "Si", "Si", "Lu", "Lu", "Lu", "Lu", "Lu", "Lu", "P", "P", "P", "P", "P", "P", "Ga", "Ga", "Ga", "Ga", "Ga", "Ga", "P", "P", "P", "P", "P", "P", "Ga", "Ga", "Ga", "Ga", "Ga", "Ga", "P", "P", "P", "P", "P", "P", "Ga", "Ga", "Ga", "Ga", "Ga", "Ga", "P", "P", "P", "P", "P", "P", "Ga", "Ga", "Ga", "Ga", "Ga", "Ga", "P", "P", "P", "P", "P", "P", "Ga", "Ga", "Ga", "Ga", "Ga", "Ga", "P", "P", "P", "P", "P", "P", "Ga", "Ga", "Ga", "Ga", "Ga", "Ga", "P", "P", "P", "P", "P", "P", "Ga", "Ga", "Ga", "Ga", "Ga", "Ga", "P", "P", "P", "P", "P", "P", "Ga", "Ga", "Ga", "Ga", "Ga", "Ga", "P", "P", "P", "P", "P", "P", "Lu", "Lu", "Lu", "Lu", "Lu", "Lu", "Si", "Si", "Si", "Si", "Si", "Si", "Si", "Si", "Si", "Si", "Lu", "Lu", "Lu", "Lu", "Lu", "Lu", "Si", "Si", "Si", "Si", "Si", "Si", "Si", "Si", "Si", "Si", "Lu", "Lu", "Lu", "Lu", "Lu", "Lu", "Si", "Si", "Si", "Si", "Si", "Si", "Si", "Si", "Si", "Si", "Lu", "Lu"], "cartesian_positions_angstrom": [[-5.764, 5.782, -15.048], [-3.759, 0.044, -14.716], [-3.76, 3.805, -14.715], [-7.749, 3.805, -14.725], [-7.75, 0.045, -14.724], [-5.814, 1.927, -13.71], [-9.691, 1.928, -13.533], [-9.743, 5.781, -13.492], [-1.799, 5.78, -13.491], [-1.629, 1.927, -13.463], [-7.338, 5.78, -12.808], [-4.21, 5.78, -12.802], [-3.818, 1.924, -12.571], [-9.587, -0.0, -11.46], [-9.588, 3.856, -11.46], [-1.955, 3.882, -11.439], [-1.953, 7.68, -11.44], [-5.775, 3.814, -11.502], [-5.776, 0.039, -11.501], [-11.544, 5.783, -10.447], [-11.553, 1.929, -10.462], [-7.715, 1.928, -10.424], [-7.758, 5.782, -10.3], [-3.832, 5.784, -10.308], [-3.829, 1.932, -10.227], [-9.657, 1.927, -8.858], [-1.833, 5.779, -8.82], [-5.803, 5.779, -8.833], [-9.714, 5.78, -8.807], [-5.904, 1.925, -8.811], [-1.76, 1.928, -8.81], [-9.643, 3.841, -7.496], [-1.91, 3.852, -7.488], [-9.643, 0.011, -7.496], [-1.91, -0.001, -7.49], [-5.789, 3.853, -7.496], [-5.788, -0.004, -7.497], [-7.719, 3.856, -6.111], [-7.719, -0.001, -6.111], [-3.852, 3.852, -6.118], [-3.851, 0.004, -6.118], [0.01, 3.852, -6.1], [0.009, 0.004, -6.101], [-7.708, 5.781, -4.769], [-7.708, 1.927, -4.769], [-3.854, 5.781, -4.769], [-3.854, 1.927, -4.769], [0.0, 5.781, -4.769], [0.0, 1.927, -4.769], [-5.781, 1.927, -3.406], [-5.781, 5.781, -3.406], [-1.927, 1.927, -3.406], [-1.927, 5.781, -3.406], [-9.634, 1.927, -3.406], [-9.634, 5.781, -3.406], [-5.781, 3.854, -2.044], [-5.781, 0.0, -2.044], [-1.927, 3.854, -2.044], [-1.927, 0.0, -2.044], [-9.634, 3.854, -2.044], [-9.634, 0.0, -2.044], [-3.854, 0.0, -0.681], [-3.854, 3.854, -0.681], [0.0, 0.0, -0.681], [0.0, 3.854, -0.681], [-7.708, 0.0, -0.681], [-7.708, 3.854, -0.681], [-3.854, 1.927, 0.681], [-3.854, 5.781, 0.681], [0.0, 1.927, 0.681], [0.0, 5.781, 0.681], [-7.708, 1.927, 0.681], [-7.708, 5.781, 0.681], [-1.927, 5.781, 2.044], [-1.927, 1.927, 2.044], [-9.634, 5.781, 2.044], [-9.634, 1.927, 2.044], [-5.781, 5.781, 2.044], [-5.781, 1.927, 2.044], [-1.927, 0.0, 3.406], [-1.927, 3.854, 3.406], [-9.634, 0.0, 3.406], [-9.634, 3.854, 3.406], [-5.781, 0.0, 3.406], [-5.781, 3.854, 3.406], [0.0, 3.854, 4.769], [0.0, 0.0, 4.769], [-7.708, 3.854, 4.769], [-7.708, 0.0, 4.769], [-3.854, 3.854, 4.769], [-3.854, 0.0, 4.769], [-0.01, 5.78, 6.106], [0.02, 1.926, 6.14], [-7.707, 5.78, 6.117], [-7.707, 1.926, 6.115], [-3.847, 5.78, 6.104], [-3.879, 1.926, 6.138], [-9.654, 5.78, 7.477], [-5.759, 5.783, 7.48], [-1.93, 1.927, 7.488], [-1.929, 5.781, 7.491], [-9.589, 1.926, 7.542], [-5.825, 1.928, 7.544], [-1.931, 3.854, 8.83], [-1.932, 7.706, 8.83], [-9.603, 3.879, 8.868], [-9.603, 7.679, 8.869], [-5.813, 3.882, 8.87], [-5.815, 7.683, 8.872], [-11.559, 7.697, 10.195], [-7.706, 4.499, 10.197], [-11.558, 3.858, 10.195], [-7.706, 7.069, 10.197], [-3.862, 3.861, 10.206], [-3.862, 7.7, 10.206], [-11.523, 1.922, 11.521], [-11.524, 5.777, 11.541], [-3.902, 1.926, 11.534], [-3.902, 5.779, 11.554], [-7.703, 7.702, 12.542], [-7.703, 3.859, 12.543], [-9.549, 1.926, 13.301], [-9.549, 5.78, 13.326], [-5.869, 1.927, 13.33], [-5.868, 5.782, 13.355], [-1.92, 1.93, 13.399], [-1.92, 5.785, 13.412], [-3.867, 0.002, 14.417], [-3.871, 3.852, 14.418], [-11.543, 0.002, 14.468], [-11.533, 3.852, 14.462], [-9.422, 0.004, 15.51], [-9.412, 3.853, 15.512], [-5.901, 3.854, 15.635], [-5.886, 0.002, 15.643], [-1.931, 3.855, 15.771], [-1.939, 0.004, 15.794], [-3.892, 5.775, 16.661], [-3.892, 1.932, 16.661], [-7.655, 5.783, 16.824], [-7.654, 1.926, 16.824], [0.012, 5.778, 16.732], [0.014, 1.931, 16.731], [-9.666, 7.708, 17.834], [-9.661, 3.854, 17.834], [-2.528, 7.707, 18.173], [-2.46, 3.853, 18.146], [-5.42, 7.708, 18.027], [-5.456, 3.854, 18.015], [-7.624, 7.71, 18.958], [-7.638, 3.856, 18.983], [-11.751, 7.71, 18.893], [-11.721, 3.855, 18.934], [-9.67, 5.792, 20.043], [-9.67, 1.916, 20.044], [-1.89, 5.78, 20.134], [-1.89, 1.928, 20.134], [-5.854, 5.779, 20.12], [-5.854, 1.93, 20.12], [-3.874, 7.71, 20.799], [-3.876, 3.856, 20.805], [-7.905, 7.706, 21.294], [-7.982, 3.854, 21.317], [-11.425, 7.708, 21.263], [-11.363, 3.854, 21.284], [-1.992, 7.711, 22.299], [-1.994, 3.855, 22.282], [-5.76, 7.709, 22.296], [-5.771, 3.855, 22.286], [-3.876, 5.778, 23.332], [-3.877, 1.933, 23.333]]}, "structure_relaxed_in_r2scan": {"lattice_angstrom": [[0.0, 7.707, 0.0], [-11.561, 0.0, 0.0], [-3.869, 1.93, 38.091]], "species": ["Si", "Lu", "Lu", "Lu", "Lu", "Si", "Si", "Si", "Si", "Si", "Si", "Si", "Si", "Lu", "Lu", "Lu", "Lu", "Lu", "Lu", "P", "P", "P", "P", "P", "P", "Ga", "Ga", "Ga", "Ga", "Ga", "Ga", "P", "P", "P", "P", "P", "P", "Ga", "Ga", "Ga", "Ga", "Ga", "Ga", "P", "P", "P", "P", "P", "P", "Ga", "Ga", "Ga", "Ga", "Ga", "Ga", "P", "P", "P", "P", "P", "P", "Ga", "Ga", "Ga", "Ga", "Ga", "Ga", "P", "P", "P", "P", "P", "P", "Ga", "Ga", "Ga", "Ga", "Ga", "Ga", "P", "P", "P", "P", "P", "P", "Ga", "Ga", "Ga", "Ga", "Ga", "Ga", "P", "P", "P", "P", "P", "P", "Ga", "Ga", "Ga", "Ga", "Ga", "Ga", "P", "P", "P", "P", "P", "P", "Ga", "Ga", "Ga", "Ga", "Ga", "Ga", "P", "P", "P", "P", "P", "P", "Lu", "Lu", "Lu", "Lu", "Lu", "Lu", "Si", "Si", "Si", "Si", "Si", "Si", "Si", "Si", "Si", "Si", "Lu", "Lu", "Lu", "Lu", "Lu", "Lu", "Si", "Si", "Si", "Si", "Si", "Si", "Si", "Si", "Si", "Si", "Lu", "Lu", "Lu", "Lu", "Lu", "Lu", "Si", "Si", "Si", "Si", "Si", "Si", "Si", "Si", "Si", "Si", "Lu", "Lu"], "cartesian_positions_angstrom": [[-5.774, 5.78, -15.218], [-3.792, 0.045, -14.679], [-3.792, 3.809, -14.678], [-7.773, 3.843, -14.672], [-7.772, 0.01, -14.673], [-5.866, 1.927, -13.636], [-9.679, 1.927, -13.449], [-9.837, 5.781, -13.423], [-1.864, 5.781, -13.442], [-1.607, 1.927, -13.389], [-7.482, 5.78, -12.674], [-4.296, 5.781, -12.805], [-3.824, 1.927, -12.562], [-9.583, -0.015, -11.402], [-9.582, 3.869, -11.402], [-1.973, 3.88, -11.393], [-1.974, 7.681, -11.393], [-5.8, 3.811, -11.461], [-5.8, 0.042, -11.461], [-11.553, 5.781, -10.439], [-11.544, 1.927, -10.45], [-7.74, 1.927, -10.402], [-7.743, 5.781, -10.295], [-3.818, 5.78, -10.353], [-3.81, 1.927, -10.252], [-9.66, 1.927, -8.871], [-1.82, 5.781, -8.839], [-5.757, 5.781, -8.884], [-9.755, 5.78, -8.834], [-5.908, 1.927, -8.854], [-1.743, 1.927, -8.836], [-9.64, 3.847, -7.503], [-1.906, 3.853, -7.495], [-9.64, 0.006, -7.504], [-1.906, 0.001, -7.495], [-5.777, 3.858, -7.515], [-5.776, -0.005, -7.515], [-7.709, 3.859, -6.127], [-7.709, -0.006, -6.127], [-3.849, 3.85, -6.128], [-3.849, 0.004, -6.128], [0.012, 3.852, -6.11], [0.011, 0.002, -6.11], [-7.708, 5.781, -4.769], [-7.708, 1.927, -4.769], [-3.854, 5.781, -4.769], [-3.854, 1.927, -4.769], [0.0, 5.781, -4.769], [0.0, 1.927, -4.769], [-5.781, 1.927, -3.406], [-5.781, 5.781, -3.406], [-1.927, 1.927, -3.406], [-1.927, 5.781, -3.406], [-9.634, 1.927, -3.406], [-9.634, 5.781, -3.406], [-5.781, 3.854, -2.044], [-5.781, 0.0, -2.044], [-1.927, 3.854, -2.044], [-1.927, 0.0, -2.044], [-9.634, 3.854, -2.044], [-9.634, 0.0, -2.044], [-3.854, 0.0, -0.681], [-3.854, 3.854, -0.681], [0.0, 0.0, -0.681], [0.0, 3.854, -0.681], [-7.708, 0.0, -0.681], [-7.708, 3.854, -0.681], [-3.854, 1.927, 0.681], [-3.854, 5.781, 0.681], [0.0, 1.927, 0.681], [0.0, 5.781, 0.681], [-7.708, 1.927, 0.681], [-7.708, 5.781, 0.681], [-1.927, 5.781, 2.044], [-1.927, 1.927, 2.044], [-9.634, 5.781, 2.044], [-9.634, 1.927, 2.044], [-5.781, 5.781, 2.044], [-5.781, 1.927, 2.044], [-1.927, 0.0, 3.406], [-1.927, 3.854, 3.406], [-9.634, 0.0, 3.406], [-9.634, 3.854, 3.406], [-5.781, 0.0, 3.406], [-5.781, 3.854, 3.406], [0.0, 3.854, 4.769], [0.0, 0.0, 4.769], [-7.708, 3.854, 4.769], [-7.708, 0.0, 4.769], [-3.854, 3.854, 4.769], [-3.854, 0.0, 4.769], [-0.004, 5.781, 6.106], [0.024, 1.927, 6.135], [-7.708, 5.781, 6.115], [-7.708, 1.927, 6.111], [-3.85, 5.781, 6.106], [-3.878, 1.927, 6.136], [-9.651, 5.781, 7.486], [-5.766, 5.782, 7.484], [-1.927, 1.928, 7.48], [-1.927, 5.782, 7.482], [-9.59, 1.928, 7.537], [-5.827, 1.928, 7.535], [-1.93, 3.858, 8.821], [-1.93, 7.706, 8.821], [-9.596, 3.871, 8.869], [-9.596, 7.691, 8.868], [-5.821, 3.872, 8.864], [-5.82, 7.692, 8.864], [-11.556, 7.702, 10.184], [-7.706, 4.514, 10.194], [-11.557, 3.862, 10.186], [-7.705, 7.051, 10.192], [-3.865, 3.862, 10.185], [-3.865, 7.702, 10.187], [-11.523, 1.927, 11.514], [-11.514, 5.783, 11.532], [-3.898, 1.929, 11.51], [-3.907, 5.782, 11.528], [-7.702, 7.716, 12.544], [-7.702, 3.85, 12.548], [-9.549, 1.927, 13.275], [-9.542, 5.786, 13.306], [-5.864, 1.927, 13.282], [-5.872, 5.786, 13.314], [-1.93, 1.927, 13.368], [-1.929, 5.787, 13.379], [-3.85, 0.005, 14.424], [-3.863, 3.855, 14.424], [-11.565, 0.006, 14.458], [-11.556, 3.854, 14.447], [-9.456, 0.007, 15.542], [-9.454, 3.853, 15.544], [-5.924, 3.854, 15.636], [-5.9, 0.005, 15.645], [-1.929, 3.856, 15.768], [-1.936, 0.004, 15.803], [-3.89, 5.78, 16.643], [-3.89, 1.933, 16.644], [-7.67, 5.792, 16.824], [-7.67, 1.921, 16.824], [0.011, 5.781, 16.755], [0.01, 1.933, 16.756], [-9.677, 7.711, 17.866], [-9.664, 3.856, 17.859], [-2.546, 7.711, 18.196], [-2.449, 3.857, 18.157], [-5.437, 7.711, 18.008], [-5.46, 3.857, 18.004], [-7.626, 7.711, 18.938], [-7.631, 3.856, 18.974], [-11.76, 7.711, 18.9], [-11.718, 3.857, 18.95], [-9.668, 5.824, 20.087], [-9.668, 1.89, 20.087], [-1.879, 5.786, 20.185], [-1.879, 1.928, 20.186], [-5.853, 5.784, 20.132], [-5.853, 1.93, 20.132], [-3.877, 7.711, 20.89], [-3.865, 3.857, 20.888], [-7.821, 7.711, 21.257], [-7.935, 3.857, 21.287], [-11.497, 7.71, 21.249], [-11.375, 3.857, 21.298], [-1.99, 7.711, 22.341], [-1.97, 3.857, 22.336], [-5.753, 7.71, 22.316], [-5.756, 3.857, 22.322], [-3.87, 5.79, 23.319], [-3.87, 1.924, 23.319]]}}, {"contact_face": "(11-20)", "contact_strains_percent": [3.6, -5.1], "area_angstrom2": 89.1, "formula": "Ga48Lu30P54Si38", "electron_barrier_eV": 0.44, "hole_barrier_eV": 1.8, "interface_energy_J_per_m2": 0.0, "k_mesh": [4, 2, 1], "largest_force_eV_per_angstrom": 0.054, "relaxation_settled": true, "thickest_mixed_layer_angstrom": 0.0, "contact_atoms": 68, "contact_atoms_over_3.6_angstrom_from_the_semiconductors": 44, "structure_from_the_learned_potential": {"lattice_angstrom": [[7.707, 0.0, 0.0], [0.0, 11.561, 0.0], [-0.006, 3.779, 37.555]], "species": ["Si", "Lu", "Lu", "Lu", "Lu", "Si", "Si", "Si", "Si", "Si", "Si", "Si", "Si", "Lu", "Lu", "Lu", "Lu", "Lu", "Lu", "P", "P", "P", "P", "P", "P", "Ga", "Ga", "Ga", "Ga", "Ga", "Ga", "P", "P", "P", "P", "P", "P", "Ga", "Ga", "Ga", "Ga", "Ga", "Ga", "P", "P", "P", "P", "P", "P", "Ga", "Ga", "Ga", "Ga", "Ga", "Ga", "P", "P", "P", "P", "P", "P", "Ga", "Ga", "Ga", "Ga", "Ga", "Ga", "P", "P", "P", "P", "P", "P", "Ga", "Ga", "Ga", "Ga", "Ga", "Ga", "P", "P", "P", "P", "P", "P", "Ga", "Ga", "Ga", "Ga", "Ga", "Ga", "P", "P", "P", "P", "P", "P", "Ga", "Ga", "Ga", "Ga", "Ga", "Ga", "P", "P", "P", "P", "P", "P", "Ga", "Ga", "Ga", "Ga", "Ga", "Ga", "P", "P", "P", "P", "P", "P", "Lu", "Lu", "Lu", "Lu", "Lu", "Lu", "Si", "Si", "Si", "Si", "Si", "Si", "Si", "Si", "Si", "Lu", "Lu", "Lu", "Lu", "Lu", "Lu", "Si", "Si", "Si", "Si", "Si", "Si", "Si", "Si", "Si", "Si", "Lu", "Lu", "Lu", "Lu", "Lu", "Lu", "Si", "Si", "Si", "Si", "Si", "Si", "Si", "Si", "Si", "Si", "Lu", "Lu"], "cartesian_positions_angstrom": [[0.01, 3.86, -14.964], [1.977, 5.845, -14.758], [5.753, 5.845, -14.757], [5.742, 1.88, -14.759], [1.988, 1.881, -14.761], [3.864, 3.814, -13.764], [3.865, 11.483, -13.599], [0.013, 7.845, -13.554], [0.014, 11.386, -13.544], [3.866, 7.98, -13.521], [0.01, 5.475, -12.824], [0.012, 2.175, -12.762], [3.866, 5.795, -12.596], [1.949, 11.583, -11.506], [5.785, 11.581, -11.504], [1.907, 7.67, -11.474], [5.826, 7.671, -11.474], [5.76, 3.862, -11.53], [1.974, 3.864, -11.529], [0.004, 9.646, -10.466], [3.856, 9.623, -10.47], [3.856, 1.938, -10.435], [0.004, 5.771, -10.301], [0.003, 1.911, -10.312], [3.858, 5.797, -10.246], [1.933, 9.639, -8.89], [5.777, 9.639, -8.89], [5.716, 1.918, -8.832], [1.994, 1.919, -8.833], [5.834, 5.784, -8.755], [1.881, 5.783, -8.754], [5.777, 3.833, -7.479], [1.932, 11.546, -7.513], [5.776, 11.546, -7.512], [1.93, 3.832, -7.478], [5.781, 7.742, -7.491], [1.928, 7.742, -7.491], [3.854, -0.004, -6.12], [3.854, 3.854, -6.1], [3.854, 7.714, -6.111], [0.001, 0.0, -6.127], [0.0, 3.848, -6.103], [0.001, 7.717, -6.109], [3.854, 1.927, -4.769], [3.854, 5.781, -4.769], [3.854, 9.634, -4.769], [0.0, 1.927, -4.769], [0.0, 5.781, -4.769], [0.0, 9.634, -4.769], [5.781, 9.634, -3.406], [5.781, 1.927, -3.406], [5.781, 5.781, -3.406], [1.927, 9.634, -3.406], [1.927, 1.927, -3.406], [1.927, 5.781, -3.406], [5.781, 0.0, -2.044], [5.781, 3.854, -2.044], [5.781, 7.708, -2.044], [1.927, 0.0, -2.044], [1.927, 3.854, -2.044], [1.927, 7.708, -2.044], [0.0, 7.708, -0.681], [0.0, 0.0, -0.681], [0.0, 3.854, -0.681], [3.854, 7.708, -0.681], [3.854, 0.0, -0.681], [3.854, 3.854, -0.681], [0.0, 9.634, 0.681], [0.0, 1.927, 0.681], [0.0, 5.781, 0.681], [3.854, 9.634, 0.681], [3.854, 1.927, 0.681], [3.854, 5.781, 0.681], [1.927, 5.781, 2.044], [1.927, 9.634, 2.044], [1.927, 1.927, 2.044], [5.781, 5.781, 2.044], [5.781, 9.634, 2.044], [5.781, 1.927, 2.044], [1.927, 7.708, 3.406], [1.927, 0.0, 3.406], [1.927, 3.854, 3.406], [5.781, 7.708, 3.406], [5.781, 0.0, 3.406], [5.781, 3.854, 3.406], [3.854, 3.854, 4.769], [3.854, 7.708, 4.769], [3.854, 0.0, 4.769], [7.708, 3.854, 4.769], [7.708, 7.708, 4.769], [7.708, 0.0, 4.769], [3.853, 5.778, 6.146], [3.853, 9.632, 6.158], [3.854, 1.928, 6.145], [7.707, 5.783, 6.145], [7.706, 9.634, 6.134], [7.706, 1.924, 6.146], [5.779, 1.929, 7.487], [1.928, 1.929, 7.486], [1.927, 5.775, 7.486], [5.779, 5.776, 7.486], [1.91, 9.635, 7.487], [5.796, 9.634, 7.487], [1.897, 3.851, 8.871], [5.81, 3.852, 8.872], [5.786, 7.705, 8.871], [5.782, -0.002, 8.87], [1.921, 7.706, 8.87], [1.926, -0.0, 8.87], [3.854, 3.863, 10.138], [0.001, 7.565, 10.204], [3.855, 11.463, 10.198], [3.854, 7.819, 10.187], [0.001, 0.135, 10.195], [0.002, 3.844, 10.266], [3.856, 1.931, 11.624], [3.858, 5.791, 11.628], [0.005, 9.621, 11.619], [0.004, 5.757, 11.842], [3.857, 9.644, 11.842], [0.003, 1.916, 11.837], [1.951, 7.671, 12.83], [5.766, 7.672, 12.832], [1.921, 11.551, 12.878], [5.797, 11.55, 12.876], [1.923, 3.834, 12.95], [5.796, 3.833, 12.951], [3.861, 1.951, 14.002], [0.006, 9.554, 13.964], [3.861, 5.688, 14.032], [0.005, 7.329, 14.796], [3.859, 7.956, 14.872], [0.005, 0.09, 14.979], [0.006, 3.845, 14.998], [3.86, 11.293, 14.917], [3.858, 3.803, 15.573], [5.807, 1.87, 16.085], [1.91, 1.869, 16.086], [1.894, 5.724, 16.139], [5.824, 5.724, 16.14], [1.901, 9.633, 16.156], [5.817, 9.632, 16.156], [3.858, 7.585, 17.194], [0.006, 7.682, 17.133], [3.86, 0.086, 17.259], [0.005, 0.275, 17.406], [3.859, 2.405, 18.036], [0.006, 3.556, 17.337], [3.859, 5.416, 18.211], [0.005, 5.682, 18.354], [3.858, 9.594, 18.393], [0.005, 9.67, 18.354], [1.919, 7.636, 19.389], [5.799, 7.635, 19.388], [1.951, 11.466, 19.473], [5.766, 11.464, 19.475], [1.914, 3.846, 19.494], [5.803, 3.846, 19.495], [3.86, 1.845, 20.4], [0.006, 1.853, 20.205], [3.86, 5.952, 20.601], [0.006, 5.922, 20.697], [3.86, 9.213, 20.737], [0.007, 9.36, 20.695], [3.857, 11.44, 21.677], [0.002, 11.525, 21.663], [3.858, 3.82, 21.656], [0.004, 3.762, 21.681], [1.944, 1.863, 22.717], [5.774, 1.863, 22.717]]}, "structure_relaxed_in_r2scan": {"lattice_angstrom": [[7.707, 0.0, 0.0], [0.0, 11.561, 0.0], [-0.002, 3.84, 37.518]], "species": ["Si", "Lu", "Lu", "Lu", "Lu", "Si", "Si", "Si", "Si", "Si", "Si", "Si", "Si", "Lu", "Lu", "Lu", "Lu", "Lu", "Lu", "P", "P", "P", "P", "P", "P", "Ga", "Ga", "Ga", "Ga", "Ga", "Ga", "P", "P", "P", "P", "P", "P", "Ga", "Ga", "Ga", "Ga", "Ga", "Ga", "P", "P", "P", "P", "P", "P", "Ga", "Ga", "Ga", "Ga", "Ga", "Ga", "P", "P", "P", "P", "P", "P", "Ga", "Ga", "Ga", "Ga", "Ga", "Ga", "P", "P", "P", "P", "P", "P", "Ga", "Ga", "Ga", "Ga", "Ga", "Ga", "P", "P", "P", "P", "P", "P", "Ga", "Ga", "Ga", "Ga", "Ga", "Ga", "P", "P", "P", "P", "P", "P", "Ga", "Ga", "Ga", "Ga", "Ga", "Ga", "P", "P", "P", "P", "P", "P", "Ga", "Ga", "Ga", "Ga", "Ga", "Ga", "P", "P", "P", "P", "P", "P", "Lu", "Lu", "Lu", "Lu", "Lu", "Lu", "Si", "Si", "Si", "Si", "Si", "Si", "Si", "Si", "Si", "Lu", "Lu", "Lu", "Lu", "Lu", "Lu", "Si", "Si", "Si", "Si", "Si", "Si", "Si", "Si", "Si", "Si", "Lu", "Lu", "Lu", "Lu", "Lu", "Lu", "Si", "Si", "Si", "Si", "Si", "Si", "Si", "Si", "Si", "Si", "Lu", "Lu"], "cartesian_positions_angstrom": [[0.01, 3.857, -15.221], [1.98, 5.806, -14.744], [5.746, 5.806, -14.744], [5.759, 1.88, -14.74], [1.967, 1.88, -14.74], [3.863, 3.783, -13.683], [3.863, 11.496, -13.558], [0.009, 7.689, -13.535], [0.009, 11.362, -13.504], [3.862, 8.12, -13.405], [0.009, 5.216, -12.928], [0.009, 2.157, -12.693], [3.863, 5.828, -12.602], [1.948, 11.555, -11.49], [5.778, 11.555, -11.489], [1.877, 7.677, -11.464], [5.847, 7.678, -11.464], [5.717, 3.871, -11.493], [2.009, 3.87, -11.493], [0.006, 9.655, -10.416], [3.86, 9.621, -10.464], [3.86, 1.911, -10.395], [0.005, 5.767, -10.381], [0.007, 1.899, -10.34], [3.86, 5.81, -10.324], [1.942, 9.642, -8.902], [5.777, 9.642, -8.902], [5.714, 1.911, -8.866], [2.005, 1.911, -8.866], [5.859, 5.801, -8.85], [1.859, 5.8, -8.851], [5.785, 3.854, -7.514], [1.933, 11.554, -7.5], [5.78, 11.554, -7.5], [1.928, 3.853, -7.514], [5.784, 7.728, -7.498], [1.929, 7.727, -7.499], [3.856, -0.002, -6.135], [3.856, 3.858, -6.139], [3.856, 7.708, -6.135], [0.003, 0.001, -6.14], [0.002, 3.849, -6.136], [0.003, 7.713, -6.135], [3.854, 1.927, -4.769], [3.854, 5.781, -4.769], [3.854, 9.634, -4.769], [0.0, 1.927, -4.769], [0.0, 5.781, -4.769], [0.0, 9.634, -4.769], [5.781, 9.634, -3.406], [5.781, 1.927, -3.406], [5.781, 5.781, -3.406], [1.927, 9.634, -3.406], [1.927, 1.927, -3.406], [1.927, 5.781, -3.406], [5.781, 0.0, -2.044], [5.781, 3.854, -2.044], [5.781, 7.708, -2.044], [1.927, 0.0, -2.044], [1.927, 3.854, -2.044], [1.927, 7.708, -2.044], [0.0, 7.708, -0.681], [0.0, 0.0, -0.681], [0.0, 3.854, -0.681], [3.854, 7.708, -0.681], [3.854, 0.0, -0.681], [3.854, 3.854, -0.681], [0.0, 9.634, 0.681], [0.0, 1.927, 0.681], [0.0, 5.781, 0.681], [3.854, 9.634, 0.681], [3.854, 1.927, 0.681], [3.854, 5.781, 0.681], [1.927, 5.781, 2.044], [1.927, 9.634, 2.044], [1.927, 1.927, 2.044], [5.781, 5.781, 2.044], [5.781, 9.634, 2.044], [5.781, 1.927, 2.044], [1.927, 7.708, 3.406], [1.927, 0.0, 3.406], [1.927, 3.854, 3.406], [5.781, 7.708, 3.406], [5.781, 0.0, 3.406], [5.781, 3.854, 3.406], [3.854, 3.854, 4.769], [3.854, 7.708, 4.769], [3.854, 0.0, 4.769], [7.708, 3.854, 4.769], [7.708, 7.708, 4.769], [7.708, 0.0, 4.769], [3.856, 5.777, 6.138], [3.856, 9.631, 6.15], [3.856, 1.929, 6.133], [7.709, 5.782, 6.138], [7.71, 9.631, 6.124], [7.71, 1.921, 6.136], [5.78, 1.922, 7.5], [1.932, 1.922, 7.5], [1.93, 5.772, 7.506], [5.782, 5.772, 7.506], [1.911, 9.625, 7.503], [5.801, 9.625, 7.503], [1.906, 3.843, 8.871], [5.809, 3.843, 8.871], [5.791, 7.7, 8.879], [5.787, -0.01, 8.867], [1.924, 7.7, 8.879], [1.928, -0.01, 8.867], [3.858, 3.85, 10.182], [0.004, 7.558, 10.256], [3.858, 11.432, 10.229], [3.858, 7.791, 10.234], [0.004, 0.139, 10.232], [0.004, 3.845, 10.298], [3.86, 1.898, 11.626], [3.86, 5.758, 11.633], [0.006, 9.639, 11.63], [0.006, 5.753, 11.833], [3.859, 9.617, 11.824], [0.006, 1.935, 11.819], [1.948, 7.674, 12.852], [5.773, 7.674, 12.852], [1.923, 11.558, 12.841], [5.797, 11.557, 12.841], [1.965, 3.84, 12.931], [5.756, 3.84, 12.931], [3.86, 1.935, 13.988], [0.006, 9.588, 13.941], [3.86, 5.728, 14.02], [0.007, 7.365, 14.832], [3.86, 7.978, 14.876], [0.007, 0.191, 14.891], [0.007, 3.817, 14.963], [3.86, 11.241, 14.858], [3.861, 3.827, 15.438], [5.782, 1.874, 16.06], [1.94, 1.874, 16.06], [1.902, 5.733, 16.118], [5.82, 5.732, 16.118], [1.872, 9.628, 16.122], [5.849, 9.628, 16.122], [3.861, 7.614, 17.194], [0.007, 7.661, 17.164], [3.861, 0.029, 17.185], [0.007, 0.24, 17.317], [3.861, 2.212, 18.137], [0.007, 3.544, 17.31], [3.861, 5.476, 18.212], [0.007, 5.678, 18.33], [3.861, 9.601, 18.351], [0.007, 9.68, 18.308], [1.905, 7.664, 19.397], [5.817, 7.664, 19.397], [1.977, 11.496, 19.461], [5.745, 11.496, 19.461], [1.92, 3.853, 19.485], [5.802, 3.853, 19.486], [3.861, 1.883, 20.477], [0.007, 1.875, 20.3], [3.861, 5.954, 20.59], [0.007, 5.881, 20.638], [3.861, 9.368, 20.663], [0.008, 9.466, 20.623], [3.861, 11.513, 21.756], [0.008, 11.542, 21.662], [3.861, 3.867, 21.679], [0.008, 3.813, 21.696], [1.91, 1.901, 22.715], [5.812, 1.901, 22.715]]}}], "notes_on_the_results": {"known_limit": "Where our DFT code holds a lanthanide's 4f shell in the core, it uses pslibrary's PAW files with an added f projector. That projector was set by agreement with VASP, so a repeat in VASP isn't wholly independent. ", "notes": ["in cells 1 and 2 the two interfaces together are rich in the semiconductor's anions, as the search could choose among a face's endings and add atoms; a real contact with fewer to draw on could have another barrier", "at electron barriers under 0.14 eV the Fermi level is inside r²SCAN's own conduction band, whose electrons may hold the barrier up", "at hole barriers under 0.22 eV the Fermi level is inside r²SCAN's own valence band, whose holes may hold the barrier up", "a negative interface energy may mean that the two crystals gain by reacting, or may come from where a free chemical potential was put in its range. The barrier is that of the arrangements found, and another search could give a different one", "the search could add or remove atoms at the chemical potentials given, as if from a reservoir, and the interface energy includes what that gained; had the two crystals been their only source, with pure elements left over, the same cells would give 0.76 J/m², or less if those elements reacted in turn"]}, "run_times": ["structure search with the learned potential PET-MAD, 3 runs (114 to 171 atoms): 526 to 781 s each on 16 vCPUs (AMD EPYC).", "r²SCAN relaxation in our DFT code, 2 runs (170 to 171 atoms): 1,218 to 2,062 s each on 16 vCPUs (AMD EPYC, Intel Xeon).", "r²SCAN single point in our DFT code, 2 runs (170 to 171 atoms): 547 to 669 s each on 16 vCPUs (AMD EPYC)."]}